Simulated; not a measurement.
{"film": "amorphous InGaZnO₄", "defect": "an oxygen vacancy", "method": "Plane-wave PAW DFT in VASP 6.6.1, with the potentials In_d, Ga_d_GW, Zn, O and H, at 450 eV, in a periodic amorphous cell of about 72 metal atoms, made self-consistent at the one k-point (¼, ¼, ¼). Each run begins with a rough one in PBEsol, which in a charged cell gives a BRMIX warning, as it starts from neutral atoms. Every run is a single point at a structure that r²SCAN relaxed in our DFT code, in a cell that a learned potential had quenched. A defect's structure is a minimum from a search about one site. It needn't be the lowest there, nor its charge the stable one. The cell has one defect for about 100 O, and a uniform background cancels any charge. Its O are matched to the perfect film's by the least movement, which also names any vacant site, and a distance from the defect is from the nearest of that site and its H. r²SCAN and LAK are meta-GGAs, and HSE06 is a screened hybrid. A quadrupole coupling, as NMR sees it, is C_Q = eQV_zz/h, where V_zz is the largest principal value in size of the electric field gradient at the nucleus, with the atoms at rest and no spin. η is that tensor's asymmetry, from 0 to 1, and near 1 the sign of C_Q means little. Q is 2.85783 for ²H, −25.58 for ¹⁷O, 772 for ¹¹⁵In, 107 for ⁷¹Ga and 122 for ⁶⁷Zn, in mb (Pyykkö, Mol. Phys. 116, 1328, 2018), the last good to 8%. The cores are frozen, so their polarisation is left out. The atoms described are any H, any hydroxyl's O, the nearest metal to any H on metal and, where electrons are trapped, the nearby metal or pair of metals whose spheres gain most s electrons in r²SCAN. Beside an H, those must also match the metals that hold the electrons in our DFT code. If that leaves no O or no metal, the most changed one is added, which is that within 4 Å whose 1s level the defect moves most, up or down. In, Ga and Zn count as bonded to O within 2.65, 2.35 and 2.5 Å, and to H within 2.45, 2.2 and 2.25, and H to O within 1.3.", "film's_making": "The film is modelled by 8 cubic, periodic and stoichiometric cells of 168 atoms, with no surface and no hydrogen of their own. A learned potential cooled each from a melt, at 10 K/ps from 1,900 to 700 K, at no pressure. r²SCAN relaxed the cells to zero pressure, though a cube keeps a shear stress of about 1 GPa, and aged them: it put a vacancy (neutral, and +2) or a proton at each O, or a hydride beside each metal atom, relaxed, undid that and relaxed again, and kept any form that was over 0.04 eV lower with no O–O or metal–metal bond. A wider search can still find lower ones. A sputtered or ALD film isn't made so, and its structure may differ.", "known_errors": "Against PySCF's r²SCAN with all electrons in 11 small molecules, the gradients at In, Ga and Zn were on average 10 to 12% too small with the usual potentials, and 2 to 4% with semicore ones, which free the next s and p shells. With either they were about 4% too small at O, and 3% too large at H. In four cells of amorphous InGaZnO₄, semicore potentials raised In's by 10%, Ga's by 9% and Zn's by 4%. No value here is corrected for that. In five defects' cells with the usual potentials, a cutoff of 600 eV or four k-points moved an element's in r²SCAN by under 1% on average. No larger cell was tried, and no second code has repeated a film.", "lab_check": "Against seven measured couplings of Zn, Ga and O in crystalline oxides and hydroxides, r²SCAN's median miss was 20%, which misses our bar of 15%, LAK's 20% and HSE06's 18%. r²SCAN's were 20 to 26% too small at three Ga, 43% at the one Zn, and up to 17% too large at three O. With semicore potentials, which we tried afterwards, its median miss was 18%. We found none at In or H, or in a film.", "series": "Quadrupole couplings: oxygen vacancies in amorphous InGaZnO₄", "cell": {"name": "cell 4, site 162", "atoms_with_no_defect": "In24 Ga24 Zn24 O96", "side_Å": 12.96, "film's_density_g/cm³": 5.84}, "charge": "+2", "metals_about_the_vacant_site_in_the_perfect_film": "InGa2Zn", "atoms_within_4_Å_of_the_defect_or_described_below,_by_their_numbers_in_this_cell,_xyz_in_Å": "the vacant site: 0.00 0.00 0.00; O 114: 0.03 0.67 -1.91; Ga 39: -0.81 1.90 -0.74; O 159: 0.21 -2.17 -0.36; Ga 27: -0.10 -1.16 -1.91; In 6: -0.46 -1.55 1.67; O 158: -1.21 1.92 1.17; O 74: 1.66 -1.09 1.71; Zn 57: 2.35 0.61 1.19; O 160: 2.81 0.53 -0.62; O 155: 0.90 2.83 -0.36; O 163: -2.61 1.28 -0.96; O 157: -2.50 -1.35 1.26; O 110: -0.55 0.07 3.14; In 7: -3.00 0.68 1.15; O 112: -1.82 -1.51 -2.46; Ga 45: -0.04 1.87 2.93; Ga 29: 2.35 2.18 -1.35; In 12: 2.37 -2.53 0.36; O 134: 1.73 2.07 2.22; O 95: 1.01 -1.82 -3.23; O 138: -0.80 3.26 -2.18", "nuclei": [{"nucleus": "¹⁷O of atom 138", "is": "the most changed O within 4 Å", "neighbours_(and_how_many_O_each_metal_has)": "Ga at 1.98 Å (5 O), In at 2.08 Å (4 O), In at 2.16 Å (6 O), In at 2.32 Å (7 O)", "from_the_defect_Å": 4.0, "in_the_perfect_film": "Ga at 1.90 Å (6 O), In at 2.03 Å (4 O), In at 2.09 Å (6 O)", "moved_from_there_Å": 0.92, "in_the_perfect_film_in_r²SCAN": {"C_Q_MHz": 3.48, "η": 0.16}, "C_Q_MHz": {"r²SCAN": 1.76, "LAK": 1.7, "HSE06": -1.84}, "η": {"r²SCAN": 0.98, "LAK": 0.93, "HSE06": 0.94}}, {"nucleus": "⁶⁷Zn of atom 57", "is": "the most changed metal within 4 Å", "neighbours": "O at 1.87, 1.89 and 1.91 Å; nearest metal Ga at 2.98 Å", "from_the_defect_Å": 2.7, "in_the_perfect_film": "O at 1.91, 1.99, 2.00 and 2.03 Å; nearest metal Ga at 2.98 Å", "moved_from_there_Å": 0.68, "in_the_perfect_film_in_r²SCAN": {"C_Q_MHz": 16.7, "η": 0.34}, "C_Q_MHz": {"r²SCAN": 52.3, "LAK": 53.3, "HSE06": 52.8}, "η": {"r²SCAN": 0.25, "LAK": 0.24, "HSE06": 0.27}}], "other_atoms_within_4_Å": {"columns": "the atom (and its neighbours), its distance from the defect in Å, C_Q in MHz in the perfect film in r²SCAN, the same here in r²SCAN, LAK and HSE06, and η here in r²SCAN", "rows": ["O 114 (InGa2) 2.02 2.82 4.61 4.38 4.77 0.50", "Ga 39 (5 O, was 6 O) 2.19 -6.5 17.2 17.3 17.7 0.29", "O 159 (In2GaZn, was InGaZn) 2.21 -3.00 -2.81 -2.60 -2.95 0.80", "Ga 27 (4 O) 2.23 -19.3 -6.6 -6.5 -7.0 0.36", "In 6 (5 O, was 6 O) 2.33 131 -124 -122 -131 0.80", "O 158 (In2Ga2) 2.56 -1.23 1.43 1.37 1.47 0.92", "O 74 (In2Zn2) 2.62 -1.96 1.52 1.43 1.62 0.81", "O 160 (InGaZn) 2.93 4.38 3.98 3.69 4.14 0.39", "O 155 (InGa3) 2.99 2.05 2.99 2.85 3.09 0.17", "O 163 (In2Ga) 3.07 4.18 2.77 2.52 2.97 0.14", "O 157 (In2Ga) 3.11 5.27 5.80 5.35 6.10 0.33", "O 110 (InGa2) 3.19 4.82 5.02 4.73 5.22 0.20", "In 7 (5 O) 3.29 -114 66 65 71 0.92", "O 112 (InGa2) 3.42 5.23 6.14 5.65 6.38 0.55", "Ga 45 (5 O) 3.47 -10.3 9.2 9.3 9.5 0.99", "Ga 29 (4 O) 3.48 14.6 14.2 14.3 14.7 0.91", "In 12 (5 O) 3.48 -253 -262 -260 -278 0.38", "O 134 (Ga2Zn2) 3.50 2.80 3.53 3.44 3.60 0.38", "O 95 (Ga2Zn) 3.84 6.09 5.52 5.05 5.78 0.19"]}, "run_times": ["r²SCAN ground state, with core levels and field gradients, in VASP, 2 runs (167 to 168 atoms): 685 to 1,881 s each on 16 vCPUs (AMD EPYC, Intel Xeon).", "LAK ground state, with core levels and field gradients, in VASP (167 atoms): 803 s on 16 vCPUs (AMD EPYC).", "HSE06 ground state, with core levels and field gradients, in VASP (167 atoms): 2,304 s on 16 vCPUs (Intel Xeon)."]}